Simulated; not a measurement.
{"material": "bilayer AuAgCl₄", "family": "bilayers of layered halides, oxides and other crystals", "design": {"layer": "AuAgCl4"}, "joint": "bilayer AuAgCl₄", "method": "Two layers in vacuum, at 0 K, with their atoms and lattice relaxed in r²SCAN+rVV10 (PAW, 500 eV, and 700 eV for the lattice). They are also pressed up to 1.2 Å closer and relaxed again, and the lower minimum is kept. Stiffnesses are those between the layers' centres of mass, with each plane of atoms free to move as a whole, and that for shear is the mean of two directions. The parted layers keep the joint's lattice. Where a crystal has two unlike gaps that alternate, only one is calculated. Band gaps are found on a k-mesh, where any spin–orbit shift is r²SCAN's, and any shift to HSE06 is interpolated from a mesh that may be coarser. Energies and forces have no spin–orbit coupling or dipole correction. No other stacking, magnetic order or charge-density wave is sought.", "check_against_measurements": {"summary": "The gap was compared with those of 43 bulk crystals (Crystallography Open Database), 36 of them with halogens outermost. On the 40 that gave a value it was 0.02 Å too wide on average, and 0.11 Å off in a change between two of them, against 1.0 Å for predicting none. Only three had gaps under 2 Å, which came out about 0.16 Å too narrow, and without them the error is 0.09 Å against 0.46. All but one had at most 8 atoms in a layer's cell, as only half of the list does. The comparison leaves out hydroxides, which are unchecked, and five layers with pnictogens outermost that had been compared earlier, one of which was 1.1 Å wider than its bulk crystal. The stiffnesses were compared with 13 crystals' each, nearly all from a bulk crystal's elastic constants or vibrations, which needn't be a bilayer's. A change in the shear stiffness was off by a factor of 2.3, against 2.7 for predicting none, and one in the normal stiffness by a factor of 2.6, which is no better than predicting none. Without that same pnictogen the factors are 1.5 and 1.9. The work of separation is unchecked.", "properties": {"gap between the layers": {"bar": "met", "least_change_taken_as_resolved": "0.35 Å"}}, "failed": {"normal stiffness": "an error in a change of 0.96 in the logarithm, against a bar of 0.25 and 0.88 for predicting no change"}}, "start": "The layers began as they lie in a measured crystal, of space group 15 (the Crystallography Open Database's entry 7209314; Zeitschrift für Naturforschung B 32, 741, 1977). Their gap began at 2.49 Å. Once relaxed, they were pressed 1.2 Å closer and relaxed again, which led to the same energy, within 0.002 J/m².", "spins": "The calculation has no spin polarisation, since parallel spins didn't lower the energy of one layer, as it began, by over 5 meV a cell.", "k_mesh": [14, 5], "values": {"normal_stiffness_GPa_per_nm": 47.0, "breathing_mode_per_cm": 30.3, "breathing_mode_share_of_rigid_motion": 0.98, "shear_stiffness_GPa_per_nm": 20.5, "shear_modes_per_cm": [20.1, 20.1], "gap_between_outermost_nuclei_angstrom": 2.46, "nearest_atoms": "Cl–Cl", "nearest_distance_angstrom": 3.45, "work_of_separation_J_per_m2": 0.229, "rigid_pull_angstrom_and_J_per_m2": [[-0.3605, 0.0493], [-0.1805, 0.0103], [-0.0005, 0.0], [0.1795, 0.0071], [0.3595, 0.0237], [0.5395, 0.0446], [0.7195, 0.0666], [0.8995, 0.0878], [1.0795, 0.1072]], "one_layer_as_it_lies_in_the_joint": {"method": "HSE06 plus r²SCAN's spin–orbit shift", "band_gap_eV": 2.19}, "bilayer": {"method": "HSE06 plus r²SCAN's spin–orbit shift", "band_gap_eV": 2.03}}, "structure_before_relaxing": {"lattice_angstrom": [[4.101, 0.0, 0.0], [0.0, 13.089, 0.0], [0.0, 0.0, 22.68]], "symbols": ["Ag", "Au", "Cl", "Au", "Cl", "Cl", "Cl", "Ag", "Cl", "Cl", "Cl", "Cl", "Ag", "Au", "Cl", "Au", "Cl", "Cl", "Cl", "Ag", "Cl", "Cl", "Cl", "Cl"], "positions_angstrom": [[4.066, 12.788, 8.559], [2.05, 9.516, 8.559], [2.162, 1.108, 9.87], [2.05, 2.971, 8.559], [2.162, 11.379, 7.247], [0.769, 1.873, 7.02], [0.769, 10.614, 10.097], [0.035, 6.243, 8.559], [3.332, 8.417, 7.02], [1.939, 7.653, 9.87], [1.939, 4.834, 7.247], [3.332, 4.069, 10.097], [2.016, 9.817, 14.121], [0.0, 6.544, 14.121], [0.112, 11.226, 15.433], [0.0, 0.0, 14.121], [0.112, 8.407, 12.81], [2.819, 11.991, 12.583], [2.819, 7.643, 15.66], [2.085, 3.272, 14.121], [1.282, 5.446, 12.583], [3.989, 4.682, 15.433], [3.989, 1.863, 12.81], [1.282, 1.098, 15.66]], "layer": [0, 0, 0, 0, 0, 0, 0, 0, 0, 0, 0, 0, 1, 1, 1, 1, 1, 1, 1, 1, 1, 1, 1, 1]}, "structure": {"lattice_angstrom": [[3.994, 0.0, 0.0], [0.0, 13.0454, 0.0], [0.0, 0.0, 22.68]], "symbols": ["Ag", "Au", "Cl", "Au", "Cl", "Cl", "Cl", "Ag", "Cl", "Cl", "Cl", "Cl", "Ag", "Au", "Cl", "Au", "Cl", "Cl", "Cl", "Ag", "Cl", "Cl", "Cl", "Cl"], "positions_angstrom": [[3.927, 12.636, 8.646], [2.06, 9.39, 8.565], [2.043, 1.011, 9.926], [1.934, 2.867, 8.565], [2.15, 11.255, 7.208], [0.678, 1.67, 7.049], [0.818, 10.58, 10.11], [0.067, 6.113, 8.646], [3.316, 8.193, 7.049], [1.951, 7.534, 9.926], [1.844, 4.732, 7.208], [3.176, 4.057, 10.11], [1.93, 9.893, 14.035], [-0.063, 6.617, 14.115], [0.153, 11.275, 15.473], [0.063, 0.094, 14.115], [0.046, 8.473, 12.755], [2.815, 11.95, 12.57], [2.675, 7.814, 15.631], [2.064, 3.371, 14.035], [1.179, 5.427, 12.57], [3.841, 4.752, 15.473], [3.948, 1.95, 12.755], [1.319, 1.291, 15.631]], "layer": [0, 0, 0, 0, 0, 0, 0, 0, 0, 0, 0, 0, 1, 1, 1, 1, 1, 1, 1, 1, 1, 1, 1, 1]}, "run_times": ["r²SCAN+rVV10 single points, 2 runs (12 atoms): 11 to 27 s each on 16 vCPUs (AMD EPYC).", "r²SCAN+rVV10 relaxation of the lattice in the DFT code, 2 runs (24 atoms): 283 to 586 s each on 16 vCPUs (AMD EPYC, Intel Xeon).", "r²SCAN+rVV10 relaxation, 3 runs (12 to 24 atoms): 25 to 536 s each on 16 vCPUs (AMD EPYC, Intel Xeon).", "r²SCAN+rVV10 single points, 9 runs (24 atoms): 118 to 489 s each on 16 vCPUs (AMD EPYC, Intel Xeon).", "r²SCAN+rVV10 band edges, 4 runs (12 to 24 atoms): 10 to 37 s each on 16 vCPUs (AMD EPYC).", "r²SCAN spin–orbit band edges (12 atoms): 124 s on 16 vCPUs (AMD EPYC).", "HSE06 band edges, 2 runs (12 to 24 atoms): 195 to 926 s each on 16 vCPUs (AMD EPYC).", "r²SCAN spin–orbit band edges (24 atoms): 165 s on 60 vCPUs (AMD EPYC)."]}